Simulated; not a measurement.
{"material": "Hf0.5Zr0.5O2 with uncompensated vacancies on 3.12% of the O sites, as a (111) film at +2% biaxial strain", "series": ["Hf0.5Zr0.5O2 with n uncompensated anion vacancies, in a cell of 32 formula units, as a (111) film at +2% strain: the number n changes", "Hf0.5Zr0.5O2 with 2 uncompensated anion vacancies, in a cell of 32 formula units, as a (111) film: the strain changes", "Fluorite oxides with 2 uncompensated anion vacancies, in a cell of 32 formula units, as a (111) film at +2% strain: the host changes"], "method": "Plane-wave PAW DFT in our DFT code, with static nuclei, in a neutral periodic cell of 32 formula units, Hf16Zr16O62. Structures were searched with the learned potential PET-MAD, which also proposed the steps, and relaxed on r²SCAN+rVV10's forces at the k-point (¼, ¼, ¼). Values in r²SCAN, PBEsol and LDA are each relaxed again in that functional, on its own lattice, and HSE06's are single points on the r²SCAN+rVV10 structures. Energies, gaps and charges are taken on four k-points that include Γ, after a search for lower electronic states, which also tries spin in the main method, and in the others if the gap is narrow. A gap is between the last filled and the first empty level there, a defect's included. The smooth cutoff is centred at 570 eV, or 510 eV in HSE06. The film is a bulk cell with no surfaces, whose plane is held at this strain from the same composition's stress-free polar phase (positive is tensile). It can stretch and shear out of that plane. The polar phase's long axis is a, its polar and spacer layers alternate along b, and its polar axis is c. Space groups are those of the pure oxides. The starting state was tested for a plateau by relaxing its atoms further, towards 0.001 eV/Å, and then its cell if they moved, and any fall of over 0.5 meV per formula unit was kept. The reversed states and any minimum on a route weren't tested so. The cations are in one fixed quasi-random arrangement. Coordinations are Hoppe's effective ones, with their weighted bond lengths. The dopants' and vacancies' sites aren't searched again in the reversed state, so it can differ in energy. Uniform reversal is a climbing elastic band on which the rows of anions along c are held in step, as is the ions' net shift along a and b. The atoms are otherwise free. A barrier is its top over the starting state. That top wasn't tested for a second unstable direction, so a lower way may lie beside it. The polarisation is half the charge that a reversal moves along c, by Berry phases. Those phases, and the images' and the reversed state's energies, are at (¼, ¼, ¼). The steepest slope is the field along c at which the band's own path would run downhill throughout. Nothing is relaxed in a field, so it only estimates the intrinsic coercive field. Real films switch by nuclei and moving walls, at lower fields. The free path holds no atoms, and its barrier depends on the cell's size. It was searched with PET-MAD, on which its way between the saddles rests. The other methods have only the saddle that is highest in the main one. PET-MAD would relax an uncompensated vacancy as a charged one, so it searched with those filled, and DFT refined the summits with them empty. So a path that begins at such a vacancy wasn't looked for.", "known_errors": ["The checks against measurements give mean differences, for r²SCAN+rVV10 unless another method is named. Our marks were set beforehand. A value's is in brackets, and changes between compositions or stresses have to be within 50% of their size, with 80% going the right way.", "The polarisation by the tetragonal route, against spontaneous ones inferred from Y-doped HfO2 films: 12% off on 3 values (mark 20%). This met our marks.", "That polarisation, against √3 times the remanent one of (111) HfO2 films with Ce, Y or Zr: 2.1 times as large on 5 values (mark 20%); the changes are 46% off; 2 of 2 go the right way. This missed our marks. A remanent value counts only the part of a film that is polar and switches.", "The steepest slope of a uniform reversal's energy against its polarisation, on the route where it's least, against the coercive fields along c of (111) HfO2 films with Ce, Y or Zr: 7.7 times as large on 5 values (mark 50%). This missed our marks. Films switch by nuclei and moving walls.", "Barriers have no measured values. Other dopants weren't checked, nor the effects of vacancies or strain.", "VASP's r²SCAN+rVV10 differs by 4% on 22 barriers (of 74 meV per formula unit on average).", "In undoped crystals, on 24 barriers (of 106 meV per formula unit on average), the differences from the RPA are 5% for r²SCAN+rVV10, 7% for r²SCAN, 5% for PBEsol, 9% for LDA and 12% for HSE06.", "The free path is searched twice, the second time harder, and the lower sound one is kept. ", "Our DFT code warns that the Berry phases' mesh is coarse, but 2×2×4 k-points changed 15 polarisations by 0.3% at most.", "Another quasi-random arrangement of the dopants changed 48 uniform barriers by 11% on average, and 37 meV per formula unit at most."], "doubts": ["Some of these results are doubtful; see the notes after them."], "starting_state": {"r²SCAN+rVV10": {"a_b_c_A": [5.296, 5.086, 5.077], "angles_deg": [91.4, 91.4, 91.2], "volume_per_cation_site_A3": 34.16, "by_element": {"Hf": {"coordination": 6.6, "bond_A": 2.143, "bader_charge_e": 2.72}, "Zr": {"coordination": 6.3, "bond_A": 2.15, "bader_charge_e": 2.55}, "O": {"coordination": 3.4, "bond_A": 2.146, "bader_charge_e": -1.36}}, "mean_anion_shifts_from_fluorite_A": {"tetragonal_along_a": 0.371, "polar_along_c": 0.285, "antipolar_along_c": 0.282}, "mean_stress_in_the_plane_GPa": 6.8}, "gap_eV": {"r²SCAN+rVV10": 1.65, "HSE06": 2.26}}, "uniform_reversal": {"by the tetragonal structure": {"motion": "The threefold oxygens go back through their fluorite sites, and the same layers end polar.", "polarisation_uC_per_cm2": {"r²SCAN+rVV10": 50.2, "r²SCAN": 47.8, "PBEsol": 51.2, "LDA": 53.8}, "steepest_slope_as_a_field_there_and_back_MV_per_cm": {"r²SCAN+rVV10": [12.4, 14.5], "r²SCAN": [11.8, 13.6], "PBEsol": [12.7, 14.0], "LDA": [14.4, 15.1]}, "r²SCAN+rVV10": {"tetragonal_minimum": "a distorted one, in which only 33% of the Hf and Zr that could have eight bonds keep them", "polarisation_normal_to_the_film_uC_per_cm2": 28.7, "anions'_mean_travel_against_the_cations_A": 0.566, "effective_charge_of_an_anion_over_that_travel_e": -1.95, "images": {"charge_switched_uC_per_cm2": [0.0, 9.8, 19.0, 28.9, 38.1, 45.7, 50.4, 52.1, 55.8, 62.7, 70.5, 77.2, 83.5, 89.4, 95.0, 100.4], "largest_force_left_eV_per_A": 0.08}}, "top": {"r²SCAN+rVV10": {"a_b_c_A": [5.249, 5.097, 5.086], "angles_deg": [91.2, 91.8, 91.7], "volume_per_cation_site_A3": 33.98, "by_element": {"Hf": {"coordination": 6.0, "bond_A": 2.113, "bader_charge_e": 2.69}, "Zr": {"coordination": 6.0, "bond_A": 2.14, "bader_charge_e": 2.58}, "O": {"coordination": 3.1, "bond_A": 2.126, "bader_charge_e": -1.36}}, "mean_anion_shifts_from_fluorite_A": {"tetragonal_along_a": 0.322, "polar_along_c": -0.107, "antipolar_along_c": -0.098}, "mean_stress_in_the_plane_GPa": 2.8}, "gap_eV": {"r²SCAN+rVV10": 1.32, "HSE06": 1.95}}}, "with the layers changing roles": {"motion": "The spacer layers turn polar as the polar ones turn into spacers. Halfway is the Pbcn structure, or the tetragonal one where the antipolar shift vanishes.", "HSE06_along_the_band": {"about": "The r²SCAN+rVV10 top is image 8, where the start is 0. HSE06 was run on each inner image whose r²SCAN+rVV10 energy over the start is positive and exceeds 80% of HSE06's at that top, and its highest counts as its top. Its own path wasn't relaxed."}, "another_way": "In r²SCAN+rVV10 this band keeps an antipolar shift halfway, as the Pbcn structure does. A second band to the same state, begun by the tetragonal structure, has a barrier of 48.7 meV per formula unit. So this route's other values aren't for the lowest way to that state. It's also under the other routes' barriers to reversal.", "polarisation_uC_per_cm2": {"r²SCAN+rVV10": 49.5, "r²SCAN": 47.0, "PBEsol": 50.4, "LDA": 53.1}, "steepest_slope_as_a_field_there_and_back_MV_per_cm": {"r²SCAN+rVV10": [15.1, 12.3], "r²SCAN": [12.8, 11.1], "PBEsol": [15.0, 11.7]}, "no_field": "In LDA the band takes another way, or is too irregular for one.", "antipolar_shift_near_halfway_A": {"r²SCAN+rVV10": 0.27, "r²SCAN": 0.31, "PBEsol": 0.25, "LDA": 0.01}, "r²SCAN+rVV10": {"polarisation_normal_to_the_film_uC_per_cm2": 28.3, "anions'_mean_travel_against_the_cations_A": 0.542, "effective_charge_of_an_anion_over_that_travel_e": -2.01, "images": {"charge_switched_uC_per_cm2": [0.0, 6.2, 13.8, 22.7, 31.8, 39.8, 46.7, 51.0, 52.5, 65.5, 78.0, 89.5, 99.0], "largest_force_left_eV_per_A": 0.07}}, "top": {"r²SCAN+rVV10": {"a_b_c_A": [5.456, 5.05, 5.156], "angles_deg": [90.9, 88.7, 89.8], "volume_per_cation_site_A3": 35.5, "by_element": {"Hf": {"coordination": 5.7, "bond_A": 2.094, "bader_charge_e": 2.71}, "Zr": {"coordination": 5.5, "bond_A": 2.108, "bader_charge_e": 2.57}, "O": {"coordination": 2.9, "bond_A": 2.101, "bader_charge_e": -1.36}}, "mean_anion_shifts_from_fluorite_A": {"tetragonal_along_a": 0.444, "polar_along_c": -0.008, "antipolar_along_c": 0.26}, "mean_stress_in_the_plane_GPa": 3.5}, "gap_eV": {"r²SCAN+rVV10": 1.4, "HSE06": 2.02}}}, "across the cation planes": {"motion": "The threefold oxygens go on through a plane of cations, by the Pbcm structure. That moves charge the opposite way to the other two routes.", "polarisation_uC_per_cm2": {"r²SCAN+rVV10": 69.0, "r²SCAN": 70.8, "PBEsol": 68.4, "LDA": 67.7}, "steepest_slope_as_a_field_there_and_back_MV_per_cm": {"r²SCAN+rVV10": [15.3, 15.5], "r²SCAN": [16.2, 16.4], "PBEsol": [15.6, 15.9], "LDA": [15.8, 16.3]}, "r²SCAN+rVV10": {"polarisation_normal_to_the_film_uC_per_cm2": 39.5, "anions'_mean_travel_against_the_cations_A": 0.745, "effective_charge_of_an_anion_over_that_travel_e": -2.04, "images": {"charge_switched_uC_per_cm2": [0.0, 7.0, 17.5, 32.5, 50.1, 68.9, 87.6, 104.6, 119.3, 130.6, 138.0], "largest_force_left_eV_per_A": 0.07}}, "top": {"r²SCAN+rVV10": {"a_b_c_A": [5.344, 5.03, 4.984], "angles_deg": [93.2, 91.9, 91.3], "volume_per_cation_site_A3": 33.41, "by_element": {"Hf": {"coordination": 6.0, "bond_A": 2.124, "bader_charge_e": 2.7}, "Zr": {"coordination": 5.8, "bond_A": 2.14, "bader_charge_e": 2.54}, "O": {"coordination": 3.0, "bond_A": 2.12, "bader_charge_e": -1.35}}, "mean_anion_shifts_from_fluorite_A": {"tetragonal_along_a": 0.374, "polar_along_c": 0.645, "antipolar_along_c": 0.644}, "mean_stress_in_the_plane_GPa": 8.2}, "gap_eV": {"r²SCAN+rVV10": 1.93, "HSE06": 2.51}}}}, "easiest_uniform_route": {"r²SCAN+rVV10": "with the layers changing roles", "note": "r²SCAN+rVV10 counts the second band with the layers changing roles. The other methods have only the first bands."}, "lowest_free_path_found": {"search": "PET-MAD relaxed 14 paths, towards 3 reversed states. The one that was kept, by its r²SCAN+rVV10 top, began as the route across the cation planes, taken by single rows of oxygen. It has 6 high summits in PET-MAD, of which r²SCAN+rVV10 refined 2. No path began from the second, lower band with the layers changing roles, which might have led to a lower one."}, "r²SCAN+rVV10_structure_at_the_top_by_the_tetragonal_structure": {"cell_A": [[10.496, -0.092, -0.12], [-0.208, 10.191, -0.12], [-0.208, -0.092, 10.17]], "fractional_positions": {"Hf": "0.9993 0.0066 0.0258; 0.9962 0.0020 0.5238; 0.0043 0.2523 0.7751; 0.9841 0.5116 0.5382; 0.0131 0.7567 0.2723; 0.2320 0.2480 0.5189; 0.2323 0.7417 0.5300; 0.5061 0.2554 0.2864; 0.5150 0.2511 0.7788; 0.4933 0.5016 0.0332; 0.5026 0.5015 0.5316; 0.5013 0.7529 0.2817; 0.7538 0.9986 0.7738; 0.7429 0.2377 0.0256; 0.7545 0.2397 0.5172; 0.7343 0.7428 0.0290", "Zr": "0.0040 0.2546 0.2658; 0.9932 0.5165 0.0283; 0.9987 0.7500 0.7810; 0.2573 0.0071 0.2757; 0.2567 0.9989 0.7706; 0.2442 0.2496 0.0218; 0.2561 0.5068 0.2720; 0.2590 0.4900 0.7625; 0.2465 0.7458 0.0183; 0.4870 0.0074 0.0337; 0.4953 0.0099 0.5312; 0.5064 0.7507 0.7742; 0.7522 0.9928 0.2655; 0.7553 0.4930 0.2746; 0.7555 0.4977 0.7739; 0.7436 0.7490 0.5236", "O": "0.1478 0.1208 0.1407; 0.0972 0.1145 0.3881; 0.1508 0.1113 0.6376; 0.0977 0.1141 0.8875; 0.0877 0.3642 0.1182; 0.1659 0.3563 0.3656; 0.0915 0.3614 0.6227; 0.1640 0.3574 0.8706; 0.1455 0.6219 0.1466; 0.0925 0.6192 0.4046; 0.1369 0.6165 0.6614; 0.0926 0.8682 0.1292; 0.1658 0.8617 0.3792; 0.0877 0.8584 0.6231; 0.1634 0.8511 0.8693; 0.3961 0.1372 0.1613; 0.3534 0.1397 0.4114; 0.4031 0.1211 0.6678; 0.3474 0.1183 0.9138; 0.3399 0.3934 0.1294; 0.4131 0.4006 0.3783; 0.3486 0.3747 0.6268; 0.4127 0.3765 0.8859; 0.3981 0.6363 0.1441; 0.3429 0.6495 0.3901; 0.3947 0.6242 0.6431; 0.3394 0.6203 0.8953; 0.3385 0.8935 0.1307; 0.4164 0.9029 0.3738; 0.3425 0.8788 0.6306; 0.4110 0.8777 0.8861; 0.6444 0.1142 0.1451; 0.6022 0.1233 0.3981; 0.6545 0.1240 0.6451; 0.6003 0.1121 0.8949; 0.5909 0.3636 0.1416; 0.6581 0.3687 0.3962; 0.5971 0.3737 0.6473; 0.6657 0.3620 0.8926; 0.6458 0.6146 0.1538; 0.5912 0.6258 0.4055; 0.6537 0.6253 0.6550; 0.5932 0.6180 0.9038; 0.5906 0.8608 0.1301; 0.6601 0.8635 0.3789; 0.5924 0.8700 0.6344; 0.6660 0.8569 0.8790; 0.8933 0.1264 0.1364; 0.8504 0.1225 0.3890; 0.9026 0.1363 0.6351; 0.8492 0.1456 0.8843; 0.8415 0.3767 0.1354; 0.9109 0.3769 0.3852; 0.8411 0.3909 0.6285; 0.9192 0.3984 0.8736; 0.8949 0.6240 0.1668; 0.8399 0.6094 0.4255; 0.8524 0.6389 0.9049; 0.8465 0.8758 0.1364; 0.9081 0.8703 0.3897; 0.8440 0.8848 0.6391; 0.9113 0.8984 0.8813"}}, "notes_on_the_results": {"doubts": ["In LDA the band with the layers changing roles settled on another way than in r²SCAN+rVV10, so its top (47.4 meV per formula unit) isn't counted as this route's barrier.", "A force of 0.34 eV/Å is left in the free path's top, so its energy isn't given.", "r²SCAN+rVV10 found no saddle near the free path's top, which was only relaxed across PET-MAD's path, and wasn't relaxed in other functionals.", "The free path's top lies at 1.94 eV a cell in PET-MAD and 0.63 in r²SCAN+rVV10, where an atom has moved 0.78 Å from the path. So the search is a poor guide here, and it wasn't tested that this saddle still joins the two states."]}, "run_times": ["tighter r²SCAN+rVV10 relaxations of the phases in our DFT code, 6 runs (94 atoms): 56 to 163 s each on 8 vCPUs (AMD EPYC 9755, Intel Xeon).", "one route's r²SCAN+rVV10 relaxations and elastic bands in our DFT code, with starts and steps from PET-MAD, 5 runs (94 atoms): 1,368 to 4,721 s each on 8 vCPUs (AMD EPYC 9755).", "a search for paths with PET-MAD, and its r²SCAN+rVV10 saddles in our DFT code, 2 runs (94 atoms): 2,078 to 2,903 s each on 16 vCPUs (AMD EPYC 9755, Intel Xeon 6975P-C).", "r²SCAN+rVV10 single points in our DFT code, with a search for lower electronic states and Bader charges (94 atoms): 3,675 s on 8 vCPUs (AMD EPYC 9755).", "the phases, bands and saddle relaxed again in r²SCAN, in our DFT code, with steps from PET-MAD (94 atoms): 6,739 s on 8 vCPUs (AMD EPYC 9755).", "tighter r²SCAN relaxations of the phases in our DFT code (94 atoms): 384 s on 8 vCPUs (AMD EPYC 9755).", "r²SCAN single points in our DFT code, with a search for lower electronic states (94 atoms): 890 s on 8 vCPUs (AMD EPYC 9755).", "the phases, bands and saddle relaxed again in PBEsol, in our DFT code, with steps from PET-MAD (94 atoms): 4,208 s on 8 vCPUs (AMD EPYC 9755).", "tighter PBEsol relaxations of the phases in our DFT code (94 atoms): 473 s on 8 vCPUs (AMD EPYC 9755).", "PBEsol single points in our DFT code, with a search for lower electronic states (94 atoms): 211 s on 8 vCPUs (AMD EPYC 9755).", "the phases, bands and saddle relaxed again in LDA, in our DFT code, with steps from PET-MAD (94 atoms): 5,181 s on 8 vCPUs (AMD EPYC 9755).", "tighter LDA relaxations of the phases in our DFT code (94 atoms): 251 s on 8 vCPUs (AMD EPYC 9755).", "LDA single points in our DFT code, with a search for lower electronic states (94 atoms): 162 s on 8 vCPUs (AMD EPYC 9755).", "HSE06 single points in our DFT code, with a search for lower electronic states, 2 runs (94 atoms): 177 to 271 s each on one H100.", "r²SCAN+rVV10 single points in our DFT code, with a search for lower electronic states and Berry phases (94 atoms): 2,510 s on 8 vCPUs (AMD EPYC 9755).", "r²SCAN single points in our DFT code, with a search for lower electronic states and Berry phases (94 atoms): 2,795 s on 8 vCPUs (AMD EPYC 9755).", "PBEsol single points in our DFT code, with a search for lower electronic states and Berry phases (94 atoms): 655 s on 8 vCPUs (AMD EPYC 9755).", "LDA single points in our DFT code, with a search for lower electronic states and Berry phases (94 atoms): 660 s on 8 vCPUs (AMD EPYC 9755).", "r²SCAN+rVV10 single points in our DFT code, with a search for lower electronic states (94 atoms): 244 s on 8 vCPUs (AMD EPYC 9755)."]}